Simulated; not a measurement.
{"formula": "La2Co12Si7", "space_group": "P-6", "property": "relaxed structure and formation energy", "method": {"name": "r²SCAN", "program": "dft", "known_error": "On magnetic metals in our tests, it missed measured formation enthalpies by 0.08 eV per atom and volumes by 2% on average. Its competing phases and elements may have used any of our builds. Put on one zero, their energies agreed within 0.13 meV per atom in nine of ten, but about one magnetic run in fifty ended in another state."}, "notes": ["A learned potential took the relaxation's first steps, and DFT finished it. No distortion of lower symmetry was looked for, except any that an order of spins or orbitals brings, so the crystal may be unstable against one.", "The hull is built from a list of measured and predicted phases of these elements, in the same method. Most of those were relaxed by a learned potential and then loosely by DFT, which in a few left the potential's cell as it was.", "In our tests the cohesive energies of 22 transition metals missed by 0.4 eV per atom on average, and a compound carries its elements' errors in proportion.", "The states at the Fermi level are averaged over about 0.1 eV.", "A label such as La1 counts that element's sites, in the structure's order.", "The formation energy is relative to double hcp La, ferromagnetic fcc Co (lower in r²SCAN than its usual form) and diamond Si.", "Our list of phases has no other structure of this formula, so none was compared.", "r²SCAN puts the magnetic metals Cr, Fe and Co too low in energy beside many of their compounds, so one that has been made can seem unstable, most of all where that element is among its competing phases. In our tests, the formation energies of CoSb, Co₂P, Zr₂Co, HfCo₂, FeGe, FeSi and Cr₃Si lay about 0.1 to 0.2 eV per atom above measured ones, but those of Pt's alloys with Cr or Fe (CrPt₃, FePt, FePt₃ and Fe₃Pt) lay about as far below.", "r²SCAN can give a metal moments that are too large, or that the real one lacks, and can choose the wrong order."], "caution": "Some of these results are doubtful; see the notes after them.", "structure": {"cell": {"a": 9.156, "c": 3.758}, "sites": [["La", "1a", 0, 0, 0], ["La", "1d", "1/3", "2/3", 0.5], ["Co", "3j", 0.105, 0.3884, 0], ["Co", "3j", 0.3929, 0.1977, 0], ["Co", "3k", 0.0403, 0.7591, 0.5], ["Co", "3k", 0.5652, 0.1301, 0.5], ["Si", "1e", "2/3", "1/3", 0], ["Si", "3j", 0.0503, 0.6162, 0], ["Si", "3k", 0.2772, 0.0379, 0.5]], "relaxed_in": "r²SCAN", "before_relaxation": {"source": "a calculated one from the Alexandria database", "space_group": "P-6", "cell": {"a": 9.234, "c": 3.714}, "sites": [["La", "1a", 0, 0, 0], ["La", "1d", "1/3", "2/3", 0.5], ["Co", "3j", 0.1052, 0.3911, 0], ["Co", "3j", 0.3919, 0.2021, 0], ["Co", "3k", 0.0428, 0.7629, 0.5], ["Co", "3k", 0.5557, 0.1186, 0.5], ["Si", "1e", "2/3", "1/3", 0], ["Si", "3j", 0.0541, 0.617, 0], ["Si", "3k", 0.2764, 0.0382, 0.5]]}}, "values": {"formation_energy_eV_per_atom": -0.378, "energy_above_hull_meV_per_atom": 80, "cohesive_energy_eV_per_atom": 5.01, "band_gap_eV": 0.0, "states_at_fermi_level_per_eV_per_atom": 0.66, "unenhanced_sommerfeld_coefficient_mJ_per_K2_per_mol_of_atoms": 1.55, "density_g_per_cm3": 7.19, "volume_Å3_per_atom": 12.99, "magnetic_order": "antiferromagnetic", "kind_of_order_is_decided_in_this_method": true, "net_moment_μB_per_formula_unit": 0.0, "dimensions_of_bonding": 3, "is_polar": false, "nearest_neighbours_Å": {"Co–Si": 2.17, "La–Co": 3.01, "La–Si": 3.03}, "neighbours": {"La1": "6 Si at 3.03 Å, 12 Co (6 at 3.06, 3 at 3.12 and 3 at 3.19 Å) and 2 La at 3.76 Å", "La2": "9 Co (6 at 3.01 and 3 at 3.19 Å), 6 Si at 3.04 Å and 2 La at 3.76 Å [3 more Co at 3.68 Å]", "Co1": "4 Si (2 at 2.31, 1 at 2.37 and 1 at 2.38 Å), 3 Co (1 at 2.43 and 2 at 2.70 Å) and 3 La (2 at 3.01 and 1 at 3.19 Å) [2 more Co at 3.04 Å]", "Co2": "4 Si (1 at 2.17, 1 at 2.21 and 2 at 2.29 Å), 7 Co at 2.43 to 2.72 Å and 1 La at 3.12 Å", "Co3": "4 Si (2 at 2.32, 1 at 2.38 and 1 at 2.41 Å), 5 Co (1 at 2.57, 2 at 2.67 and 2 at 2.70 Å) and 3 La (2 at 3.06 and 1 at 3.19 Å)", "Co4": "5 Si (1 at 2.33, 2 at 2.48 and 2 at 2.50 Å) and 7 Co at 2.57 to 2.79 Å", "Si1": "9 Co (3 at 2.17 and 6 at 2.48 Å)", "Si2": "7 Co at 2.21 to 2.50 Å and 2 La at 3.04 Å", "Si3": "7 Co at 2.29 to 2.41 Å and 2 La at 3.03 Å"}, "shortest_distances_of_other_pairs_Å": {"Si–Si": 3.15}, "lowest_mixture_of_other_formulas": [{"formula": "LaCo9Si4", "space_group": "I4/mcm", "share_of_atoms": 0.667, "formation_energy_eV_per_atom": -0.385, "structure_is_from": "the Materials Project"}, {"formula": "LaCo2Si2", "space_group": "I4/mmm", "share_of_atoms": 0.238, "formation_energy_eV_per_atom": -0.653, "structure_is_from": "the Materials Project"}, {"formula": "CoSi", "space_group": "P2_13", "share_of_atoms": 0.095, "formation_energy_eV_per_atom": -0.479, "structure_is_from": "the Materials Project"}], "energy_above_that_mixture_meV_per_atom": 80}, "notes_on_the_results": {"notes": ["The relaxed crystal is itself among the listed phases, one from Alexandria.", "In its magnetic order, a distortion shifts atoms by up to 0.02 Å, which is averaged out in the structure that is given."]}, "run_times": {"relaxation_and_ground_state": ["The learned potential PET-OMat, first guess at the structure, which DFT may not use (21 atoms): 10 s on 4 vCPUs (AMD EPYC).", "r²SCAN single point (21 atoms, 54 k-points, spin-polarised): 64 s on 4 vCPUs (Intel Xeon).", "r²SCAN single point, 83 runs: from 7 s (21 atoms, 275 k-points, light settings) to 8.4 min (21 atoms, 275 k-points, spin-polarised, light settings) on 16 vCPUs, summing to 2.2 h.", "r²SCAN relaxation, 2 runs (spin-polarised, 6 steps): 40 s (21 atoms, 160 k-points) and 2.5 min (42 atoms, 84 k-points) on 16 vCPUs (AMD EPYC).", "r²SCAN single point with band energies (42 atoms, 234 k-points, bands at 140 k-points, spin-polarised): 4.3 min on 16 vCPUs (AMD EPYC).", "Together these used 38 vCPU-hours."]}}